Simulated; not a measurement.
{"formula": "LaInS3", "space_group": "Pnma", "property": "point defect", "of": {"defect": "La vacancy"}, "method": {"name": "HSE06 supercell at one k-point, with the atoms held where r²SCAN left them after a search in PBEsol, and corrected for its size", "program": "VASP 6.6.1, with our DFT code for the band gap and the permittivities, and pydefect 0.10.1 for the correction"}, "notes": ["Charges from +1 to −3 were calculated, in a supercell of 80 atoms whose images lie 11.4 Å apart. There, at one mean-value k-point, away from Γ, VASP relaxed 42 defect structures with PBEsol, and then, with r²SCAN, the best at each charge that the defect held. A relaxation stops, often at its first step in the second functional, once it is predicted to gain under 4 meV more in the first or 8 meV in the second, and that gain is counted. One that runs out of steps may have up to 50 meV left. The size correction (after Kumagai and Oba) uses a static permittivity of 24 to 25 by axis.", "At a charge of −1 or above, the vacancy's holes can bond the anions around it in many ways. So further starting structures brought those anions together, or moved one towards the empty site. The most promising new structures, if any, were also relaxed in r²SCAN, and count where it finds them clearly lower. A still lower one isn't ruled out. Much of the conduction-band bottom lies on La, whose 4f levels r²SCAN misplaces, so the defect's levels are less sure than usual.", "The remaining notes are on the crystal's structure and ground state.", "The gap in r²SCAN is typically 20 to 30% too narrow, by our tests."], "caution": "Some of these results are doubtful; see the notes after them.", "structure": {"cell": {"a": 8.061, "b": 4.034, "c": 13.656}, "sites": [["La", "4c", 0.0942, 0.25, 0.1692], ["In", "4c", 0.3387, 0.25, 0.9414], ["S", "4c", 0.1824, 0.25, 0.783], ["S", "4c", 0.3491, 0.25, 0.5118], ["S", "4c", 0.4756, 0.25, 0.1151]], "relaxed_in": "r²SCAN", "starting_structure": "a calculated one from the Open Quantum Materials Database"}, "values": {"host_band_gap_eV": 1.79, "stable_charges": null, "transition_levels": [{"charges": "+1/-1", "above_valence_band_eV": null, "below_conduction_band_eV": null}, {"charges": "-1/-3", "above_valence_band_eV": 1.14, "below_conduction_band_eV": 0.65}]}, "ground_state": {"method": "r²SCAN", "program": "our DFT code", "energy_above_hull_meV_per_atom": 20, "magnetic_order": "none"}, "notes_on_the_results": {"notes": ["VASP then ran HSE06 on five of the defect's structures and on the perfect cell, with the atoms held. Those are the states that were stable in r²SCAN or might become so, and the hybrid hasn't tested any other charge. The valence-band top is the perfect cell's highest level, moved by r²SCAN's step from its k-point to the true top, and the gap of 1.8 eV is HSE06's by our DFT code.", "As the Fermi level rises through the gap, the defect's charge seems to go from +1 to −1, then −3. (+1/−1) isn't settled: at a charge of 0, its hole might trap itself in so polar a crystal, and no distortion that would trap it was calculated. Whatever that state's energy, the charges +1 and −1 cross 0.33 eV above the valence-band top and 1.46 eV below the conduction-band bottom, so the acceptor level is at least that deep. The charge of +1 may not be stable at all, since the state at a charge of 0 may lie lower. (−1/−3) lies 1.14 eV above the valence-band top and 0.65 eV below the conduction-band bottom. It takes more than one electron at once (negative U), and there the charge −2 lies 0.65 eV higher.", "Counting from the valence-band top, the study from r²SCAN's energies, in the same gap, has (+1/−1) unsettled at 0.26 eV; (−1/−3) at 1.04 eV.", "At a charge of −3, its 9 nearest S (at first 2.98 to 3.17 Å away) move about 0.1 Å outwards. At a charge of −1, its 9 nearest S (at first 2.98 to 3.17 Å away) move by up to 0.2 Å outwards and 0.4 Å inwards, and two S have formed a bond of 2.06 Å. At a charge of +1, its 9 nearest S (at first 2.98 to 3.17 Å away) move by up to 0.2 Å outwards and 0.4 Å inwards, and 4 atoms have between them formed 2 S–S bonds of 2.08 Å."], "on_the_method": {"known_error": "This sort of defect wasn't checked systematically, but donors' levels deeper than 0.1 eV were 0.3 eV from measured ones on average, and anion vacancies' 0.5 eV."}}, "run_times": {"this_property": ["Our DFT code, r²SCAN single point (20 atoms, 24 k-points): 8 s on 4 vCPUs (AMD EPYC 9R45).", "Our DFT code, HSE06 single point with band energies (20 atoms, 32 k-points, bands at 2 k-points): 3.7 min on 32 vCPUs (Intel Xeon).", "Our DFT code, r²SCAN single point with band energies (20 atoms, 48 k-points, bands at 4 k-points): 32 s on 4 vCPUs (Intel Xeon Platinum 8488C).", "Our DFT code, r²SCAN DFPT Γ-point phonons, permittivity and Born charges with their ground state (20 atoms, 36 k-points, further k-points of its own for the field's response): 98 s on 16 vCPUs (AMD EPYC).", "pydefect, finite-size charge corrections, 59 runs: 2 to 9 s each on 4 vCPUs, summing to 2.9 min.", "Its runs, timed or not, include those on the perfect crystal, and the semilocal search for the defect's structures."]}}